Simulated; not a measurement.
{"formula": "BaAg2SiTeS3", "space_group": "Cm", "property": "refractive index and optical absorption", "method": {"name": "r²SCAN+rVV10 by independent particles, moved to HSE06's gap, without excitons, local fields, phonons or spin–orbit coupling", "program": "dft", "known_error": "In our tests on 54 crystals with direct gaps over 1.2 eV, it missed the refractive index measured below the gap by 3% on average, while Abbe numbers were about a quarter too high, and absorption near the edge was often only half the measured."}, "notes": ["If p, d or f levels of Te form a band edge, spin–orbit coupling mixes them, which can brighten a weak or forbidden transition, though not one that parity forbids, and can shrink the spread between polarisations.", "The onsets share the error of HSE06's gap. In our tests on 80 compounds of Cu or Ag, HSE06 missed the measured gap by 0.35 eV on average, and was usually too narrow.", "Coordinates of k are in the reciprocal axes of the conventional cell.", "The remaining notes are on the crystal's structure and ground state.", "r²SCAN+rVV10 puts Cu's and Ag's filled d levels too high, so such a compound's gap is typically 0.6 to 1.1 eV too narrow, and can close."], "values": {"refractive_index_at_long_wavelengths": 2.5, "electronic_permittivity": 6.27, "refractive_index_at_589_nm": 2.69, "refractive_index_at_589_nm_by_polarisation": {"at 14° from a": 2.55, "along b": 2.72, "at 52° from c": 2.79}, "birefringence_at_long_wavelengths": 0.189, "birefringence_at_589_nm": 0.24, "abbe_number": null, "onset_of_direct_absorption_at_1_per_μm_eV": 2.82, "onset_above_band_gap_eV": 1.02, "onset_of_direct_absorption_at_10_per_μm_eV": 3.33, "direct_absorption_at_589_nm_per_μm": 0, "efficiency_of_an_ideal_solar_cell_0.5_μm_thick_by_direct_absorption_percent": 5.0}, "structure": {"cell": {"a": 8.259, "b": 9.503, "c": 6.393, "beta": 127.74}, "sites": [["Ag", "4b", 0, 0.2384, 0], ["Ba", "2a", 0.4866, 0, 0.4561], ["Si", "2a", 0.0443, 0, 0.5318], ["Te", "2a", 0.6852, 0, 0.1067], ["S", "2a", 0.0478, 0, 0.8669], ["S", "4b", 0.1769, 0.1863, 0.5141]], "relaxed_in": "r²SCAN+rVV10", "starting_structure": "a calculated one from the Open Quantum Materials Database"}, "ground_state": {"method": "r²SCAN+rVV10", "program": "dft", "energy_above_hull_meV_per_atom": 87, "magnetic_order": "none"}, "notes_on_the_results": {"notes": ["Every transition is moved up by 0.56 eV, which makes the least direct gap 2.10 eV, as in HSE06. The band gap in HSE06 is 1.80 eV, and without phonons nothing is absorbed between the two.", "The transition across r²SCAN+rVV10's least direct gap, at the zone-boundary point k = (1, 0, −0.5), is forbidden or nearly so: its Kane energy 2|p|²/m is under 0.01 eV. The first transition at that point whose mean Kane energy is 1 eV or more lies 1.62 eV higher.", "Direct absorption that is under 1 per μm, but can still matter in a thick piece, begins at the least direct gap of 2.10 eV.", "Some polarisation reaches 1 per μm at 2.78 eV, and at 2.91 eV all of them do, a spread of 0.13 eV. The first polarisation lies at 19° from a and the last along b, 90° apart.", "Up to 9 eV, the mean ε₂, smoothed by 0.1 eV, has peaks of 8.4 at 5.2 eV and 8.5 at 6.2 eV.", "The mean index rises by 0.1781 from 656 to 486 nm, for an Abbe number of 9.5, which doesn't count, since the crystal absorbs at or near those wavelengths.", "Sunlight (AM1.5G) offers 19.7 mA/cm² above the band gap of 1.80 eV, of which a film 500 nm thick on a mirror, with no reflection at its front, absorbs 3.7 by direct transitions. With only the radiative loss of a perfect absorber with that gap, a film's efficiency would be 5.0%. With so indirect a gap a real film also absorbs with a phonon's help, as silicon does, and could be far more efficient."]}, "run_times": {"this_property": ["HSE06 single point with band energies (8 atoms, 80 k-points, bands at 3 k-points): 27 s on 16 vCPUs (AMD EPYC).", "r²SCAN+rVV10 single point with independent-particle optics (8 atoms, 90 k-points, 85 bands, k·p interpolation between the k-points): 50 s on 4 vCPUs (AMD EPYC).", "r²SCAN+rVV10 single point with independent-particle optics (8 atoms, 90 k-points, 1 k-point for the optics, 20 empty bands): 35 s on 4 vCPUs (AMD EPYC).", "Together these used 13 vCPU-minutes."]}}